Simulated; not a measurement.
{"formula": "CaFe2Si4O12", "space_group": "C2", "property": "surface energy and band edges", "of": {"face": "(1 1 0)", "terminations": ["O, with O at 0.40 Å and Fe at 0.53 Å beneath it as cut", "O, with Fe at 0.30 Å beneath it as cut"]}, "method": {"name": "r²SCAN+U (U = 2.5 eV on Fe) on a slab", "program": "dft"}, "notes": ["The cut breaks 11.8 Fe–O (2.03 to 2.22 Å) and 3.0 Ca–O (2.38 Å) bonds per nm², for the two new faces together.", "The slab's two sides differ, so its energy and stress are their means, and any pair of numbers is in the order of the terminations.", "With a U, the d or f electrons at a face may have several states, and no other was sought.", "The slab is bare and stoichiometric. A learned potential (PET-OMat) chose its cut.", "The remaining notes are on the crystal's structure and ground state.", "In our tests on oxides, the gap in r²SCAN with a U missed measured ones by 0.5 eV on average, and was about as often too wide as too narrow.", "r²SCAN+U can choose the wrong magnetic order, or give one to a crystal that really has none."], "caution": "Some of these results are doubtful; see the notes after them.", "structure": {"cell": {"a": 9.658, "b": 8.837, "c": 5.289, "beta": 107.18}, "sites": [["Ca", "2a", 0, -0.001, 0], ["Fe", "2a", 0, 0.5827, 0], ["Fe", "2b", 0, 0.7873, 0.5], ["Si", "4c", 0.2086, 0.2862, 0.0128], ["Si", "4c", 0.2093, 0.1079, 0.5212], ["O", "4c", 0.1142, 0.7794, 0.8913], ["O", "4c", 0.1155, 0.6247, 0.3808], ["O", "4c", 0.1357, 0.9442, 0.4399], ["O", "4c", 0.1453, 0.1783, 0.7508], ["O", "4c", 0.149, 0.4541, 0.9584], ["O", "4c", 0.1499, 0.2014, 0.2384]], "relaxed_in": "r²SCAN+U (U = 2.5 eV on Fe)", "starting_structure": "a calculated one from the Materials Project", "slab": {"atoms": 114, "thickness_A": 19.1, "surface_cell": {"a": 5.29, "b": 13.01, "gamma": 100.8}}}, "values": {"mean_surface_energy_J_per_m2": null, "ionisation_energy_eV": null, "electron_affinity_eV": null}, "ground_state": {"method": "r²SCAN+U", "program": "dft", "energy_above_hull_meV_per_atom": 21, "magnetic_order": "antiferromagnetic"}, "notes_on_the_results": {"notes": ["As cut, the slab has an electric field inside, from a polar cut or from charge that passes between its sides, and it wasn't relaxed. Another termination of this face needn't have one. Such a field tilts a slab's levels, and makes its energy depend on its thickness. So its figures are unreliable, and none is given as a value."], "on_the_method": {"known_error": "None applies, since it gives no value."}}, "run_times": {"this_property": ["The learned potential PET-OMat, first guess at the structure, which DFT may not use (38 atoms): 11 s on 4 vCPUs (AMD EPYC).", "The learned potential PET-OMat, screening and relaxations of candidate slabs, 7 runs: from 10 s (at most 96 atoms) to 26 min (at most 200 atoms, 11 faces) on 16 vCPUs (AMD EPYC), summing to 44 min.", "r²SCAN+U single point, 28 runs (spin-polarised): from 13 s (38 atoms, 32 k-points) to 13 min (190 atoms, 9 k-points, cell with vacuum) on 16 vCPUs, summing to 1.9 h.", "r²SCAN+U single point, 4 runs (spin-polarised, cell with vacuum): from 8.2 min (114 atoms, 77 k-points) to 67 min (190 atoms, 36 k-points) on 32 vCPUs, summing to 2.0 h.", "r²SCAN+U relaxation in a fixed cell, 7 runs (spin-polarised, cell with vacuum): from 2.7 min (114 atoms, 4 k-points, 7 steps) to 28 min (190 atoms, 9 k-points, 8 steps) on 16 vCPUs, summing to 86 min.", "r²SCAN+U single point with band energies, 4 runs (spin-polarised): from 17 s (38 atoms, 20 k-points, bands at 1 k-point) to 18 min (190 atoms, 9 k-points, bands at 14 k-points, cell with vacuum) on 16 vCPUs, summing to 36 min.", "HSE06 single point with band energies (38 atoms, 20 k-points, bands at 4 k-points, spin-polarised): 56 s on 16 vCPUs (AMD EPYC).", "HSE06 single point, 3 runs (spin-polarised, cell with vacuum): from 9.4 min (114 atoms, 4 k-points) to 22 min (76 atoms, 8 k-points) on 16 vCPUs (Intel Xeon), summing to 51 min.", "Together these used 154 vCPU-hours.", "These runs were for 7 cuts of its faces together."]}}